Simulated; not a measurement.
{"property": "binding of a point defect to a dislocation", "host": "SiC", "host_structure": "zinc-blende", "dislocation": "90° Shockley partial", "burgers_vector": "1/6⟨112⟩, 1.78 Å long", "line": "⟨110⟩", "glide_plane": "{111}", "core": "Si core", "form": "glide set, with the double-period reconstruction", "defect": "Fe in place of Si", "series": ["Substitutes for Si, and its vacancy, at the 90° Shockley partial (Si core; double period) in 3C-SiC, by defect", "Fe in place of Si at the dislocations of 3C-SiC, by dislocation"], "definition": "The defect's energy in the perfect crystal less that at its best place found at the core, each over the same cell without it, so that a positive value means attraction. The defect is defined by the atoms added and removed, and may take any shape. The main value has the Fermi level at the middle of each method's own gap, and on each side the charge that HSE06 makes stable there, among those found. The cores' own bands keep their filling.", "cell": "A periodic cell of 576 atoms, 12.3 Å long along the line, has two straight dislocations of opposite sign, joined by a ribbon of intrinsic stacking fault. Each lies 15 Å from the nearest other, and the cell was strained to cancel its mean stress, except along the line. The two cores are chemically unlike. One dislocation takes the defect.", "method": "Plane-wave PAW DFT in our DFT code, at 0 K, with no vibrations or spin–orbit coupling. Every run has a cutoff of 330 eV (the middle of its fade, and below the program's default for many elements) and Gaussian smearing of 0.01 eV. r²SCAN relaxed the structures, at its own lattice. The values in HSE06 and a dielectric-dependent r²SCAN hybrid (15.3% exact exchange, which is 1/ε∞ in r²SCAN) are single points on those. Each supercell's energy follows our DFT code's search for lower electronic states, magnetic ones included. The reference is a perfect supercell of 576 atoms with the same length along the line. Forces are under 0.02 eV/Å, at the k-point (¼, ¼, ¼). Charged cells have Kumagai and Oba's correction, with r²SCAN's static permittivity (a mean of 9.8), and the two cells are aligned by the potential at the atoms farthest from the cores. A charge counts only where our own test finds its carriers bound to the defect, and not spread through the cell or along a core. A carrier that only a hybrid's own relaxation would trap is missed.", "search": "At the core the learned potential PET-OMat made 64 relaxations, from unlike sites and from random leaps. At each charge of the main search another learned potential relaxed 44 starts. DFT relaxed 23 structures: the lowest of those and some sites picked for their strain or bonding, and at other charges its own lowest and some with a bond opened. The perfect crystal was searched likewise, with 5 in DFT.", "known_errors": "This kind of calculation missed its small check against measurements. In Si, r²SCAN binds neutral O 44% and neutral B 90% more strongly than measured, and neutral Au 53% more weakly, though measurements average over sites. A weaker check of sites, mostly against images of nitride alloys, passed with 9 of 10: in eight cases in GaN, AlN and diamond (four from one experiment) r²SCAN puts the solute on the observed side of the core, as its size alone would, and in GaN it picks the dislocation that gathers more Al, but not the one that gathers more Mg. Binding energies in other hosts, and the charge levels, are unchecked. In 15 repeats, a cell with 1.8 times the atoms changed r²SCAN's binding by 0.025 eV (3%) on average, and by up to 0.08 eV (20%) for a charged dopant in GaAs. In 5, a longer line changed it by 0.016 eV (1%) on average. In 29 random cases, two searches from different seeds, one twice as wide and neither with exchanges of atoms, gave main values within 0.05 eV in 25. For a vacancy and an interstitial in SiC they differed by 0.6 and 0.7 eV (19 and 66%). In 6 cases the energy at some charge differed by over 0.1 eV, so the other charges and the levels are less sure. On 67 bindings in 14 semiconductors, r²SCAN in VASP differed by 0.024 eV (2%) on average, and at most by 0.18 eV (43%), for Cu in InP. That leaves out five in which VASP ended in another spin state, and those in which it gave no value. In 58 tests of r²SCAN, PBEsol and RPBE on small cells, these settings gave forces within 0.5% of those at 600 eV with the default cores.", "charge": {"at_the_core": 0, "in_the_perfect_crystal": -1}, "binding_energy_eV": {"r²SCAN": 1.86, "HSE06": 1.89, "dielectric-dependent r²SCAN hybrid": 1.82}, "by_charge": {"+3": {"r²SCAN at the core": "3 C at 1.89–1.94 Å, 3.0 μB, but not stable while the clean core is neutral, so the core itself may hold these carriers", "r²SCAN in the perfect crystal": "not calculated"}, "+2": {"r²SCAN at the core": "3 C at 1.99–2.06 Å, 4.0 μB", "r²SCAN in the perfect crystal": "4 C at 1.88–1.89 Å, 2.0 μB", "binding_eV": {"r²SCAN": 2.23, "HSE06": 3.13}}, "+1": {"r²SCAN in the perfect crystal": "4 C at 1.88–1.89 Å, 1.0 μB", "binding_eV": {"r²SCAN": 1.96, "HSE06": 2.36}}, "0": {"r²SCAN at the core": "3 C at 1.91–2.00 Å, 4.0 μB", "r²SCAN in the perfect crystal": "4 C at 1.97 Å, 4.0 μB", "binding_eV": {"HSE06": 2.03}}, "−1": {"r²SCAN at the core": "3 C + 1 Si at 1.92–2.35 Å, 3.0 μB", "r²SCAN in the perfect crystal": "4 C at 2.00 Å, 5.0 μB", "binding_eV": {"r²SCAN": 1.13, "HSE06": 0.99}}, "−2": {"r²SCAN at the core": "leaves electrons in a band", "r²SCAN in the perfect crystal": "leaves electrons in a band"}}, "charge_levels": {"about": "Transitions between the charges that count, in eV above the perfect crystal's valence edge, so with no shallow, hydrogen-like ones. HSE06 has only the charges that r²SCAN makes stable in or near its gap, at the core or in the crystal. The core's are given only within the window in which the clean core stays neutral, as judged by the clean array's bands and by opening a bond to trap two carriers.", "HSE06": {"crystal's_gap": 2.23, "in_the_perfect_crystal": {"+2/+1": 0.12, "+1/0": 0.57, "0/−1": 0.97}, "window": [0.64, 2.23], "at_the_core": {"+2/+1": 0.89, "+1/0": 0.9, "0/−1": 2.01}, "binding_eV_with_the_Fermi_level_at_the_window's_ends": [2.54, 0.99]}}, "by_place": {"about": "r²SCAN's binding at each unlike place that it relaxed, with the charge 0 there and in the perfect crystal.", "columns": ["x from the core's middle (Å)", "y", "the clean site's volume (% over the crystal's)", "nearest atoms", "binding (eV)"], "rows": [[-0.1, 0.8, 11.7, "3 C at 1.91–2.00 Å", 1.79], [-0.6, 0.7, 10.9, "3 C at 1.91–2.00 Å", 1.75], [2.1, 0.8, 13.9, "3 C + 1 Si at 1.92–2.40 Å", 1.52], [-2.7, 0.8, 13.0, "3 C + 1 Si at 1.93–2.41 Å", 1.51], [6.8, -7.0, 0.2, "4 C at 1.96–1.97 Å", "between the dislocations"], [-1.1, 3.2, -5.2, "4 C at 1.92–1.95 Å"]]}, "structures_in_r²SCAN": {"about": "Of the main states. Atoms are given in Å from the guest, with z along the line, and at the core y normal to {111}. The crystal's nearest neighbours are 1.89 Å apart. A Löwdin charge depends on its basis, and suits only a comparison of the two places.", "clean_core": {"period_ang": 6.16, "in_6.16_ang_of_line": {"rings_of_3_4_5_or_7_atoms": {"5": 4, "7": 8}, "atoms_without_their_four_usual_neighbours": {"Si bonded to 3 C and 1 Si": 4}}, "shortest_and_longest_bonds_ang": {"Si–C": [1.84, 2.04], "Si–Si": [2.34, 2.34]}, "least_and_greatest_bond_angle_deg": [94, 134]}, "at_the_core": {"ang_from_the_core's_middle": 0.8, "side": "the extra half-plane's (compressed)", "clean_site's_Voronoi_volume_percent_over_the_crystal's": 11.7, "clean_site's_neighbours": {"C": 3, "Si": 1}, "electron's_potential_energy_at_the_clean_site_over_the_far_atoms'_eV": 0.21, "nearest_atoms": "3 C at 1.91–2.00 Å", "ang_off_its_site": 0.19, "host_atoms_that_moved_over_0.3_bonds": 0, "Lowdin_charge_e": 1.15, "moment_added_to_the_cell_muB": 4.0, "guest's_Hirshfeld_moment_muB": 3.2, "atoms": ["Fe 0.00 0.00 0.00", "C -0.71 -0.77 -1.60", "C -0.25 1.93 0.22", "C 0.46 -0.80 1.78", "Si 2.21 0.02 -1.21", "Si 2.17 -0.11 1.83", "Si -2.55 -0.07 -1.26", "Si 1.50 2.47 0.26", "Si -0.31 -2.61 -1.36", "Si -1.07 2.48 -1.33", "Si -0.54 0.04 3.02", "C 2.99 -0.75 0.28", "Si -0.06 -2.58 1.77", "Si -1.09 2.51 1.75", "C 2.35 1.85 -1.29", "Si -2.63 0.05 1.93", "C 0.74 -3.21 0.18", "Si -0.55 0.06 -3.26", "C -3.30 -0.71 0.32"]}, "in_the_perfect_crystal": {"nearest_atoms": "4 C at 2.00 Å", "ang_off_its_site": 0.0, "host_atoms_that_moved_over_0.3_bonds": 0, "Lowdin_charge_e": 1.36, "moment_added_to_the_cell_muB": 5.0, "guest's_Hirshfeld_moment_muB": 3.64, "charge_correction_eV": 0.09, "atoms": ["Fe 0.00 0.00 0.00", "C 0.94 -0.67 -1.63", "C 0.94 -0.67 1.63", "C -1.89 -0.67 0.00", "C 0.00 2.00 0.00", "Si 0.01 -0.01 3.08", "Si 0.01 -0.01 -3.08", "Si -1.79 -2.51 0.00", "Si -2.67 -0.01 -1.53", "Si -2.67 -0.01 1.53", "Si -0.88 2.52 1.53", "Si -0.88 2.52 -1.53", "Si 1.77 2.52 0.00", "Si 0.90 -2.51 1.55", "Si 0.90 -2.51 -1.55", "Si 2.67 -0.01 -1.55", "Si 2.67 -0.01 1.55"]}}, "run_times": ["r²SCAN relaxation of the host alone in the dipole's cell, with a search for lower electronic states, in our DFT code (576 atoms): 19 s on one H100.", "a search of a defect's sites and shapes, with the learned potential PET-OMat, 2 runs (576 atoms): 178 to 255 s each on 16 vCPUs (AMD EPYC, Intel Xeon).", "r²SCAN relaxation of the defect in the dipole's cell, with a search for lower electronic states, in our DFT code, 23 runs (576 atoms): 34 to 66 s each on one H100.", "relaxations with a learned potential, and not DFT, 11 runs (576 atoms): 5 to 10 s each on one shared H100.", "r²SCAN relaxation of the host after the guest has left, in the dipole's cell, with a search for lower electronic states, in our DFT code, 2 runs (576 atoms): 19 to 22 s each on one H100.", "HSE06 single point of the defect in the dipole's cell, with a search for lower electronic states, in our DFT code, 5 runs (576 atoms): 56 to 163 s each on one H100.", "HSE06 single point of the host alone in the dipole's cell, with a search for lower electronic states, in our DFT code (576 atoms): 29 s on one H100.", "r²SCAN relaxation of carriers that the clean core traps, in the dipole's cell, with a search for lower electronic states, in our DFT code, 2 runs (576 atoms): 20 to 21 s each on one H100.", "HSE06 single point of carriers that the clean core traps, in the dipole's cell, with a search for lower electronic states, in our DFT code (576 atoms): 29 s on one H100.", "dielectric-dependent r²SCAN hybrid single point of the defect in the dipole's cell, with a search for lower electronic states, in our DFT code (576 atoms): 83 s on one H100.", "dielectric-dependent r²SCAN hybrid single point of the host alone in the dipole's cell, with a search for lower electronic states, in our DFT code (576 atoms): 43 s on one H100.", "r²SCAN relaxation of the host alone in the perfect supercell, with a search for lower electronic states, in our DFT code (576 atoms): 245 s on 16 vCPUs (AMD EPYC).", "r²SCAN relaxation of the defect in the perfect supercell, with a search for lower electronic states, in our DFT code, 5 runs (576 atoms): 29 to 78 s each on one H100.", "HSE06 single point of the defect in the perfect supercell, with a search for lower electronic states, in our DFT code, 4 runs (576 atoms): 55 to 153 s each on one H100.", "HSE06 single point of the host alone in the perfect supercell, with a search for lower electronic states, in our DFT code (576 atoms): 29 s on one H200.", "dielectric-dependent r²SCAN hybrid single point of the defect in the perfect supercell, with a search for lower electronic states, in our DFT code (576 atoms): 94 s on one H100.", "dielectric-dependent r²SCAN hybrid single point of the host alone in the perfect supercell, with a search for lower electronic states, in our DFT code (576 atoms): 36 s on one H200."]}